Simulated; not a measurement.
{"material": "LaRh₃ on CdS(0001)", "family": "metallic compounds on III–V and II–VI semiconductors", "design": {"semiconductor": "CdS", "face": "(0001)", "contact": "LaRh3"}, "name": "LaRh₃ on CdS(0001)", "semiconductor": "CdS", "semiconductor_face": "(0001)", "contact": "LaRh3", "contact_structure": "relaxed from COD 1539391", "contact_space_group": "R-3m", "spin": "none, so any magnetic order is left out", "terminating_element": null, "segregated_element": null, "method": "Periodic cells of alternating semiconductor and contact, each with two interfaces and its own orientation of the contact, which takes the strain. The learned potential PET-MAD chose each cell's endings and arrangement. Our DFT code then relaxed all but the semiconductor's middle in r²SCAN (PAW, 480 eV). A barrier joins r²SCAN's Fermi level to the bulk's HSE06 band edges through the electrostatic potential in that middle, with spin–orbit coupling in the valence edge. It is the named face's, and the interface energy is the mean of that face's and the opposite one's. The interface energy is against the bulk semiconductor and the strained contact, whose strain energy is the learned potential's, at the chemical potentials given, which are in the middle of any range that is left free, and against the pure element for any added atoms. That with no reservoir has each cell at the potentials that favour it least, of those that the two crystals allow. A relaxation has settled once its forces are under 0.12 eV/Å and the next step promises under 0.03 eV, or once they are under 0.35 eV/Å and two steps have gained under 0.03 eV.", "check_against_measurements": {"summary": "This method failed its comparison with measurements on such contacts. Against 47 published barriers of cleanly laid contacts on III–V crystals, nearly all pure metals and two on an antimony-covered face, it was 0.30 eV off (root mean square), and 0.19 eV too low on average. The difference between two contacts on one crystal was 0.22 eV off, which is worse than the 0.17 eV of predicting none, though the difference between two semiconductors under one metal did beat that. These compounds, the ordered alloys and interface energies are unchecked. So these values are this method's, and aren't known to be a real contact's.", "properties": {}}, "notes": ["on this polar face the barrier is rough, as the potential's slope in the semiconductor's middle is followed in a straight line to the face", "every interface is clean and at 0 K; the search lets the outer 3 to 4 Å of each crystal mix, which for a reactive metal can take up most or all of the contact, as that may be only 11 Å thick", "the search is short and can miss the lowest arrangement, and the barriers have no image lowering or band bending", "the k-mesh is shifted to leave out the zone's centre, so states at a band's very edge aren't sampled; a negative barrier means that the Fermi level lies in the band, and its size is rough", "VASP supplied the band edges' small steps from the k-mesh to the true extrema, and the spin–orbit shift", "the search could add or remove outer atoms, so the element that meets the contact needn't be the one that usually ends this face", "the comparison with measurements above has no II–VI crystal; in a separate one, electron barriers on ZnS, ZnTe and CdTe were nearly 0.4 eV too low"], "caution": "Some of these results are doubtful; see the notes after them.", "electron_barrier_eV": -0.42, "hole_barrier_eV": 2.59, "hse06_band_gap_eV": 2.16, "interface_energy_J_per_m2": -0.7, "interface_energy_with_no_reservoir_J_per_m2": 0.31, "values_are": "means over the cells", "cells_without_a_result": 0, "barrier_standard_error_eV": 0.14, "barrier_standard_error_is": "from these cells' scatter", "chemical_potentials_against_the_elements_eV": {"Cd": -0.81, "S": -0.81, "La": -1.1, "Rh": -0.37}, "cells": [{"contact_face": "(0001)", "contact_strains_percent": [3.8, 3.8], "area_angstrom2": 105.4, "formula": "Cd49La33Rh74S56", "electron_barrier_eV": -0.28, "hole_barrier_eV": 2.45, "interface_energy_J_per_m2": -0.91, "rough_electron_barrier_at_the_opposite_face_eV": -0.1, "k_mesh": [4, 4, 1], "largest_force_eV_per_angstrom": 0.098, "relaxation_settled": true, "thickest_mixed_layer_angstrom": 3.6, "contact_atoms": 107, "contact_atoms_over_3.6_angstrom_from_the_semiconductors": 78, "structure_from_the_learned_potential": {"lattice_angstrom": [[-2.085, 10.835, 0.0], [-8.341, -7.223, 0.0], [3.049, 7.385, 44.902]], "species": ["Rh", "Rh", "Rh", "Rh", "Rh", "Rh", "Rh", "Rh", "Rh", "Rh", "Rh", "Rh", "La", "La", "La", "S", "S", "La", "Rh", "Rh", "La", "La", "La", "S", "S", "S", "S", "S", "Cd", "Cd", "Cd", "Cd", "Cd", "La", "Cd", "Cd", "S", "S", "S", "S", "S", "S", "S", "Cd", "Cd", "Cd", "Cd", "Cd", "Cd", "Cd", "S", "S", "S", "S", "S", "S", "S", "Cd", "Cd", "Cd", "Cd", "Cd", "Cd", "Cd", "S", "S", "S", "S", "S", "S", "S", "Cd", "Cd", "Cd", "Cd", "Cd", "Cd", "Cd", "S", "S", "S", "S", "S", "S", "S", "Cd", "Cd", "Cd", "Cd", "Cd", "Cd", "Cd", "S", "S", "S", "S", "S", "S", "S", "Cd", "Cd", "Cd", "Cd", "Cd", "Cd", "Cd", "Cd", "S", "S", "S", "S", "S", "S", "S", "Cd", "Cd", "Cd", "Cd", "Cd", "La", "Cd", "S", "S", "S", "S", "S", "S", "S", "La", "La", "La", "La", "Rh", "Rh", "Rh", "Rh", "La", "La", "La", "La", "Rh", "Rh", "Rh", "Rh", "Rh", "Rh", "Rh", "Rh", "Rh", "Rh", "Rh", "Rh", "Rh", "Rh", "Rh", "Rh", "La", "La", "La", "La", "Rh", "Rh", "Rh", "Rh", "Rh", "Rh", "Rh", "Rh", "Rh", "Rh", "Rh", "Rh", "Rh", "Rh", "Rh", "Rh", "La", "La", "La", "La", "Rh", "Rh", "Rh", "Rh", "La", "La", "La", "La", "Rh", "Rh", "Rh", "Rh", "Rh", "Rh", "Rh", "Rh", "Rh", "Rh", "Rh", "Rh", "Rh", "Rh", "Rh", "Rh", "La", "La", "La", "La", "Rh", "Rh", "Rh", "Rh"], "cartesian_positions_angstrom": [[-2.089, 2.422, -16.9], [-6.78, 1.392, -16.716], [-4.17, 0.546, -16.919], [-5.135, 5.961, -16.732], [-1.298, -0.236, -16.617], [-9.297, 2.384, -17.097], [-7.246, 4.182, -16.635], [-8.239, -3.102, -16.867], [-2.904, 7.8, -16.779], [-2.609, 5.096, -16.827], [-6.167, -1.273, -16.6], [-5.648, -3.937, -16.834], [-3.176, -2.163, -15.444], [-3.83, 3.585, -14.749], [-8.99, -1.17, -15.152], [-6.658, 2.783, -14.758], [-2.768, 0.836, -14.99], [-8.386, -4.984, -14.922], [-3.576, 6.557, -14.466], [-5.906, -2.747, -14.287], [-9.543, 2.266, -14.363], [-5.706, 0.156, -14.068], [-6.957, 5.616, -14.077], [-3.515, 8.47, -12.874], [-4.661, 5.302, -12.48], [-9.312, 4.514, -12.612], [-8.332, 0.242, -12.723], [-9.612, -3.143, -12.963], [-4.157, -2.157, -12.232], [-6.683, 0.502, -10.791], [-2.311, 2.498, -11.316], [-6.779, -3.425, -11.783], [-5.264, 2.993, -11.32], [-2.293, 6.386, -11.382], [-1.018, -0.042, -11.355], [-3.9, 0.302, -11.029], [-4.142, 7.212, -9.104], [-2.076, 3.711, -9.0], [-6.254, 3.644, -8.97], [-6.346, -3.632, -9.139], [-8.409, -0.018, -8.978], [-2.105, 10.791, -8.938], [-4.185, 0.002, -8.496], [-6.282, 6.072, -8.12], [-8.34, 2.432, -8.049], [-6.333, -1.348, -8.011], [-8.347, -4.846, -8.062], [-2.033, -1.289, -8.014], [-4.17, 2.517, -7.997], [-2.229, 6.044, -7.928], [-8.341, -4.816, -5.5], [-2.085, 6.019, -5.5], [-6.256, -1.204, -5.5], [-8.341, 2.408, -5.5], [-2.085, -1.204, -5.5], [-4.17, 2.408, -5.5], [-6.256, 6.019, -5.5], [-6.256, -3.612, -4.666], [-8.341, 0.0, -4.666], [-4.17, 0.0, -4.666], [-6.256, 3.612, -4.666], [0.0, 0.0, -4.666], [-2.085, 3.612, -4.666], [-4.17, 7.223, -4.666], [-6.256, -3.612, -2.112], [-8.341, 0.0, -2.112], [-4.17, 0.0, -2.112], [-6.256, 3.612, -2.112], [0.0, 0.0, -2.112], [-2.085, 3.612, -2.112], [-4.17, 7.223, -2.112], [-8.341, -4.816, -1.277], [-2.085, 6.019, -1.277], [-6.256, -1.204, -1.277], [-8.341, 2.408, -1.277], [-2.085, -1.204, -1.277], [-4.17, 2.408, -1.277], [-6.256, 6.019, -1.277], [-8.341, -4.816, 1.277], [-2.085, 6.019, 1.277], [-6.256, -1.204, 1.277], [-8.341, 2.408, 1.277], [-2.085, -1.204, 1.277], [-4.17, 2.408, 1.277], [-6.256, 6.019, 1.277], [-6.256, -3.612, 2.112], [-8.341, 0.0, 2.112], [-4.17, 0.0, 2.112], [-6.256, 3.612, 2.112], [0.0, 0.0, 2.112], [-2.085, 3.612, 2.112], [-4.17, 7.223, 2.112], [-6.256, -3.612, 4.666], [-8.341, 0.0, 4.666], [-4.17, 0.0, 4.666], [-6.256, 3.612, 4.666], [0.0, 0.0, 4.666], [-2.085, 3.612, 4.666], [-4.17, 7.223, 4.666], [-8.341, -4.816, 5.5], [-2.085, 6.019, 5.5], [-6.256, -1.204, 5.5], [-8.341, 2.408, 5.5], [-2.085, -1.204, 5.5], [-4.17, 2.408, 5.5], [-6.256, 6.019, 5.5], [-1.697, 3.666, 8.841], [-2.189, -0.958, 7.998], [-8.206, 2.344, 8.251], [-8.148, -4.887, 8.063], [-3.833, 2.406, 8.026], [-6.328, 6.05, 8.013], [-2.322, 6.07, 8.094], [-6.206, -1.262, 8.164], [-4.454, 7.598, 8.763], [-10.389, 3.514, 8.749], [-8.41, -0.169, 8.762], [-6.208, -3.643, 9.143], [-4.277, 0.145, 9.07], [-4.775, 4.398, 9.706], [-8.27, 2.259, 10.871], [-5.194, 6.842, 11.178], [-10.914, 2.879, 11.271], [-7.121, -4.022, 11.565], [-8.161, -0.314, 11.425], [-3.704, 0.18, 11.55], [-2.341, 4.42, 11.342], [-5.801, 2.793, 11.7], [-1.391, 1.913, 12.382], [-2.567, 7.387, 12.459], [-5.718, -1.62, 12.525], [-7.374, 4.834, 12.764], [-9.071, -1.947, 13.092], [-4.668, 1.478, 13.272], [-5.84, 7.134, 13.363], [-9.641, 3.278, 13.191], [-7.694, 1.166, 14.024], [-3.846, 4.411, 13.947], [-2.572, -0.909, 14.098], [-7.05, -4.158, 14.62], [-7.363, -1.515, 15.207], [-1.251, 3.785, 15.331], [-3.144, 1.88, 15.482], [-4.709, -2.533, 15.568], [-1.614, 6.443, 15.464], [-0.595, 0.986, 15.212], [-6.308, 5.564, 15.552], [-4.143, 7.303, 15.343], [-5.735, 2.864, 15.361], [-5.193, 0.108, 15.517], [-8.364, 3.778, 15.554], [-2.052, 9.141, 15.451], [-1.362, 2.133, 17.446], [-6.041, -1.4, 17.507], [-2.797, 7.688, 17.5], [-6.636, 3.906, 17.566], [-2.767, -0.665, 17.593], [-6.543, -4.513, 17.863], [-3.546, 4.653, 17.507], [-8.0, 1.027, 17.552], [-8.658, -2.039, 17.469], [-4.863, 1.778, 17.539], [-10.116, 3.603, 17.508], [-5.529, 7.098, 17.556], [-1.073, 3.752, 19.545], [-5.236, 0.115, 19.538], [-2.084, 9.193, 19.566], [-6.257, 5.56, 19.612], [-3.119, 1.949, 19.497], [-7.352, -1.683, 19.726], [-4.198, 7.376, 19.73], [-8.36, 3.745, 19.581], [-0.507, 1.048, 19.726], [-4.71, -2.579, 19.568], [-1.574, 6.453, 19.499], [-5.721, 2.81, 19.762], [-2.632, -0.733, 21.085], [-6.822, -4.369, 21.218], [-3.682, 4.653, 21.047], [-7.847, 1.077, 21.072], [-1.64, 2.326, 21.768], [-5.659, -1.36, 21.785], [-2.528, 7.705, 21.762], [-6.858, 4.08, 21.823], [-8.92, -1.932, 22.465], [-4.745, 1.669, 22.578], [-9.954, 3.441, 22.622], [-5.753, 7.079, 22.543], [-2.164, 0.753, 23.854], [-6.3, -2.854, 23.94], [-3.166, 6.149, 23.829], [-7.38, 2.54, 24.012], [-8.405, -4.65, 23.954], [-4.207, -1.062, 24.1], [-9.45, 0.755, 24.078], [-5.224, 4.361, 23.959], [-2.658, 3.438, 24.043], [-6.863, -0.143, 23.797], [-3.712, 8.845, 23.93], [-7.889, 5.293, 24.003], [-2.356, -0.63, 26.013], [-6.89, -4.282, 26.047], [-3.61, 4.886, 26.031], [-7.682, 0.83, 26.024], [-5.884, 7.141, 26.116], [-9.818, 3.398, 26.281], [-4.65, 1.667, 26.218], [-9.038, -2.013, 25.972], [-1.598, 2.026, 26.098], [-6.03, -1.221, 26.041], [-2.858, 7.512, 26.085], [-6.795, 4.082, 26.027]]}, "structure_relaxed_in_r2scan": {"lattice_angstrom": [[-2.085, 10.835, 0.0], [-8.341, -7.223, 0.0], [3.016, 7.457, 44.963]], "species": ["Rh", "Rh", "Rh", "Rh", "Rh", "Rh", "Rh", "Rh", "Rh", "Rh", "Rh", "Rh", "La", "La", "La", "S", "S", "La", "Rh", "Rh", "La", "La", "La", "S", "S", "S", "S", "S", "Cd", "Cd", "Cd", "Cd", "Cd", "La", "Cd", "Cd", "S", "S", "S", "S", "S", "S", "S", "Cd", "Cd", "Cd", "Cd", "Cd", "Cd", "Cd", "S", "S", "S", "S", "S", "S", "S", "Cd", "Cd", "Cd", "Cd", "Cd", "Cd", "Cd", "S", "S", "S", "S", "S", "S", "S", "Cd", "Cd", "Cd", "Cd", "Cd", "Cd", "Cd", "S", "S", "S", "S", "S", "S", "S", "Cd", "Cd", "Cd", "Cd", "Cd", "Cd", "Cd", "S", "S", "S", "S", "S", "S", "S", "Cd", "Cd", "Cd", "Cd", "Cd", "Cd", "Cd", "Cd", "S", "S", "S", "S", "S", "S", "S", "Cd", "Cd", "Cd", "Cd", "Cd", "La", "Cd", "S", "S", "S", "S", "S", "S", "S", "La", "La", "La", "La", "Rh", "Rh", "Rh", "Rh", "La", "La", "La", "La", "Rh", "Rh", "Rh", "Rh", "Rh", "Rh", "Rh", "Rh", "Rh", "Rh", "Rh", "Rh", "Rh", "Rh", "Rh", "Rh", "La", "La", "La", "La", "Rh", "Rh", "Rh", "Rh", "Rh", "Rh", "Rh", "Rh", "Rh", "Rh", "Rh", "Rh", "Rh", "Rh", "Rh", "Rh", "La", "La", "La", "La", "Rh", "Rh", "Rh", "Rh", "La", "La", "La", "La", "Rh", "Rh", "Rh", "Rh", "Rh", "Rh", "Rh", "Rh", "Rh", "Rh", "Rh", "Rh", "Rh", "Rh", "Rh", "Rh", "La", "La", "La", "La", "Rh", "Rh", "Rh", "Rh"], "cartesian_positions_angstrom": [[-2.069, 2.393, -16.87], [-6.762, 1.328, -16.583], [-4.188, 0.529, -16.857], [-5.13, 5.971, -16.682], [-1.328, -0.298, -16.594], [-9.285, 2.346, -17.073], [-7.205, 4.16, -16.696], [-8.238, -3.095, -16.977], [-2.991, 7.78, -16.83], [-2.595, 5.079, -16.813], [-6.175, -1.295, -16.684], [-5.646, -3.981, -16.73], [-3.16, -2.154, -15.324], [-3.795, 3.559, -14.786], [-8.906, -1.133, -15.197], [-6.685, 2.818, -14.72], [-2.732, 0.787, -14.958], [-8.345, -5.014, -15.027], [-3.524, 6.582, -14.458], [-5.876, -2.661, -14.325], [-9.536, 2.266, -14.365], [-5.648, 0.2, -14.07], [-6.906, 5.602, -14.102], [-3.518, 8.497, -12.805], [-4.591, 5.319, -12.519], [-9.271, 4.545, -12.584], [-8.33, 0.227, -12.708], [-9.483, -3.144, -12.93], [-4.292, -2.241, -12.108], [-6.714, 0.633, -10.782], [-2.331, 2.477, -11.4], [-6.897, -3.536, -11.92], [-5.221, 3.03, -11.36], [-2.26, 6.383, -11.382], [-0.984, -0.056, -11.416], [-3.908, 0.261, -11.052], [-4.158, 7.214, -9.08], [-2.093, 3.71, -9.024], [-6.264, 3.642, -8.977], [-6.356, -3.616, -9.175], [-8.429, -0.019, -8.947], [-2.125, 10.81, -8.937], [-4.197, 0.017, -8.487], [-6.307, 6.079, -8.16], [-8.36, 2.438, -8.072], [-6.336, -1.336, -8.041], [-8.357, -4.817, -8.094], [-2.05, -1.282, -8.037], [-4.173, 2.526, -8.014], [-2.238, 6.037, -7.937], [-8.341, -4.816, -5.5], [-2.085, 6.019, -5.5], [-6.256, -1.204, -5.5], [-8.341, 2.408, -5.5], [-2.085, -1.204, -5.5], [-4.17, 2.408, -5.5], [-6.256, 6.019, -5.5], [-6.256, -3.612, -4.666], [-8.341, 0.0, -4.666], [-4.17, 0.0, -4.666], [-6.256, 3.612, -4.666], [0.0, 0.0, -4.666], [-2.085, 3.612, -4.666], [-4.17, 7.223, -4.666], [-6.256, -3.612, -2.112], [-8.341, 0.0, -2.112], [-4.17, 0.0, -2.112], [-6.256, 3.612, -2.112], [0.0, 0.0, -2.112], [-2.085, 3.612, -2.112], [-4.17, 7.223, -2.112], [-8.341, -4.816, -1.277], [-2.085, 6.019, -1.277], [-6.256, -1.204, -1.277], [-8.341, 2.408, -1.277], [-2.085, -1.204, -1.277], [-4.17, 2.408, -1.277], [-6.256, 6.019, -1.277], [-8.341, -4.816, 1.277], [-2.085, 6.019, 1.277], [-6.256, -1.204, 1.277], [-8.341, 2.408, 1.277], [-2.085, -1.204, 1.277], [-4.17, 2.408, 1.277], [-6.256, 6.019, 1.277], [-6.256, -3.612, 2.112], [-8.341, 0.0, 2.112], [-4.17, 0.0, 2.112], [-6.256, 3.612, 2.112], [0.0, 0.0, 2.112], [-2.085, 3.612, 2.112], [-4.17, 7.223, 2.112], [-6.256, -3.612, 4.666], [-8.341, 0.0, 4.666], [-4.17, 0.0, 4.666], [-6.256, 3.612, 4.666], [0.0, 0.0, 4.666], [-2.085, 3.612, 4.666], [-4.17, 7.223, 4.666], [-8.341, -4.816, 5.5], [-2.085, 6.019, 5.5], [-6.256, -1.204, 5.5], [-8.341, 2.408, 5.5], [-2.085, -1.204, 5.5], [-4.17, 2.408, 5.5], [-6.256, 6.019, 5.5], [-1.713, 3.672, 8.843], [-2.219, -0.98, 7.977], [-8.24, 2.366, 8.205], [-8.163, -4.889, 8.048], [-3.856, 2.416, 8.002], [-6.306, 6.058, 7.985], [-2.304, 6.078, 8.059], [-6.23, -1.27, 8.127], [-4.39, 7.579, 8.816], [-10.439, 3.512, 8.794], [-8.411, -0.136, 8.794], [-6.181, -3.665, 9.142], [-4.302, 0.151, 9.044], [-4.844, 4.366, 9.742], [-8.271, 2.36, 10.896], [-5.343, 6.875, 11.13], [-10.967, 2.847, 11.281], [-7.158, -3.999, 11.535], [-8.164, -0.305, 11.403], [-3.714, 0.177, 11.51], [-2.36, 4.417, 11.294], [-5.758, 2.8, 11.777], [-1.404, 1.877, 12.365], [-2.584, 7.347, 12.474], [-5.69, -1.634, 12.506], [-7.339, 4.896, 12.775], [-9.054, -2.003, 13.069], [-4.633, 1.449, 13.298], [-5.714, 7.135, 13.384], [-9.635, 3.285, 13.169], [-7.688, 1.163, 13.971], [-3.824, 4.383, 13.927], [-2.559, -0.891, 14.036], [-7.096, -4.132, 14.574], [-7.357, -1.461, 15.197], [-1.257, 3.791, 15.361], [-3.145, 1.872, 15.511], [-4.718, -2.552, 15.543], [-1.647, 6.459, 15.335], [-0.573, 0.976, 15.218], [-6.286, 5.546, 15.52], [-4.165, 7.324, 15.503], [-5.717, 2.828, 15.408], [-5.176, 0.112, 15.545], [-8.358, 3.742, 15.565], [-2.076, 9.141, 15.434], [-1.404, 2.072, 17.445], [-6.048, -1.452, 17.487], [-2.554, 7.641, 17.476], [-6.614, 3.921, 17.566], [-2.662, -0.818, 17.584], [-6.618, -4.509, 17.861], [-3.599, 4.687, 17.53], [-7.87, 1.017, 17.552], [-8.683, -2.012, 17.496], [-4.816, 1.776, 17.582], [-10.052, 3.583, 17.541], [-5.694, 7.04, 17.603], [-1.046, 3.688, 19.546], [-5.252, 0.076, 19.542], [-2.072, 9.146, 19.597], [-6.223, 5.509, 19.678], [-3.097, 1.921, 19.535], [-7.321, -1.732, 19.738], [-4.126, 7.35, 19.638], [-8.318, 3.722, 19.609], [-0.527, 1.012, 19.727], [-4.71, -2.573, 19.6], [-1.555, 6.416, 19.562], [-5.72, 2.814, 19.794], [-2.617, -0.749, 21.118], [-6.814, -4.381, 21.244], [-3.636, 4.652, 21.107], [-7.834, 1.05, 21.117], [-1.642, 2.282, 21.81], [-5.616, -1.335, 21.815], [-2.507, 7.681, 21.79], [-6.853, 4.088, 21.87], [-8.901, -1.933, 22.51], [-4.72, 1.671, 22.558], [-9.943, 3.444, 22.59], [-5.759, 7.082, 22.508], [-2.15, 0.779, 24.019], [-6.314, -2.806, 24.012], [-3.224, 6.219, 23.946], [-7.377, 2.558, 24.021], [-8.439, -4.642, 23.989], [-4.23, -1.031, 24.13], [-9.471, 0.766, 24.107], [-5.264, 4.39, 24.069], [-2.666, 3.433, 24.027], [-6.846, -0.124, 23.856], [-3.734, 8.857, 23.885], [-7.895, 5.32, 24.024], [-2.369, -0.823, 26.083], [-6.949, -4.268, 26.065], [-3.488, 4.788, 26.069], [-7.741, 0.861, 26.059], [-5.874, 7.062, 26.114], [-9.921, 3.495, 26.29], [-4.694, 1.741, 26.19], [-8.962, -1.948, 26.073], [-1.58, 2.242, 26.185], [-5.989, -1.136, 26.1], [-2.916, 7.723, 26.146], [-6.905, 4.086, 26.059]]}}, {"contact_face": "(01-12)", "contact_strains_percent": [3.8, 1.9], "area_angstrom2": 105.4, "formula": "Cd49La23Rh55S57", "electron_barrier_eV": -0.56, "hole_barrier_eV": 2.72, "interface_energy_J_per_m2": -0.49, "rough_electron_barrier_at_the_opposite_face_eV": -0.06, "depth_of_the_deepest_atom_whose_bonding_differs_from_the_bulks_angstrom": 7.6, "k_mesh": [4, 4, 1], "largest_force_eV_per_angstrom": 0.086, "relaxation_settled": true, "thickest_mixed_layer_angstrom": 3.5, "contact_atoms": 78, "contact_atoms_over_3.6_angstrom_from_the_semiconductors": 46, "structure_from_the_learned_potential": {"lattice_angstrom": [[-2.085, 10.835, 0.0], [-8.341, -7.223, 0.0], [-2.461, -5.721, 39.412]], "species": ["La", "La", "Rh", "Rh", "Rh", "Rh", "Rh", "Rh", "Rh", "Rh", "Rh", "Rh", "Rh", "Rh", "La", "La", "Rh", "Rh", "La", "La", "S", "Rh", "Cd", "Cd", "Cd", "S", "S", "S", "S", "S", "S", "Cd", "Cd", "Cd", "Cd", "La", "La", "S", "S", "S", "S", "S", "S", "S", "Cd", "Cd", "Cd", "Cd", "Cd", "Cd", "Cd", "S", "S", "S", "S", "S", "S", "S", "Cd", "Cd", "Cd", "Cd", "Cd", "Cd", "Cd", "S", "S", "S", "S", "S", "S", "S", "Cd", "Cd", "Cd", "Cd", "Cd", "Cd", "Cd", "S", "S", "S", "S", "S", "S", "S", "Cd", "Cd", "Cd", "Cd", "Cd", "Cd", "Cd", "S", "S", "S", "S", "S", "S", "S", "Cd", "Cd", "Cd", "Cd", "Cd", "Cd", "Cd", "Cd", "S", "S", "S", "S", "S", "S", "S", "Cd", "Cd", "Cd", "Cd", "Cd", "Cd", "La", "S", "S", "S", "S", "S", "S", "Rh", "S", "La", "La", "Rh", "S", "Rh", "Rh", "La", "La", "Rh", "Rh", "Rh", "Rh", "Rh", "Rh", "Rh", "Rh", "Rh", "Rh", "Rh", "Rh", "La", "La", "Rh", "Rh", "La", "La", "Rh", "Rh", "Rh", "Rh", "La", "La", "Rh", "Rh", "Rh", "Rh", "Rh", "Rh", "Rh", "Rh", "Rh", "Rh", "Rh", "Rh", "La", "La", "Rh", "Rh", "La", "La", "Rh", "Rh", "Rh", "Rh"], "cartesian_positions_angstrom": [[-0.979, 4.194, -17.285], [-1.978, 9.645, -17.241], [-6.92, 6.096, -17.108], [-5.756, 0.251, -17.036], [-4.136, 4.912, -17.021], [-4.623, 7.571, -16.951], [-3.689, 2.186, -16.978], [-3.111, -0.376, -16.924], [-4.77, -2.191, -16.089], [-7.808, 1.453, -15.772], [-7.298, -1.285, -15.661], [-8.237, 4.172, -15.72], [-5.753, 3.153, -15.64], [-6.77, -3.931, -15.571], [-1.108, 1.383, -14.939], [-1.901, 6.928, -14.964], [-3.267, 3.638, -14.853], [-2.422, -1.732, -14.855], [-5.465, 5.829, -14.66], [-4.951, 0.677, -14.366], [-8.665, -2.87, -14.416], [-1.858, 9.75, -14.3], [-7.553, 2.744, -13.458], [-6.345, -5.377, -13.343], [-5.301, -2.537, -13.502], [-3.567, 2.785, -12.692], [-1.699, -1.018, -12.755], [-1.888, 6.478, -12.099], [-6.248, 6.333, -11.932], [-8.401, -5.202, -11.938], [-6.108, -0.75, -11.906], [-5.848, 3.629, -11.504], [-9.58, 3.219, -11.422], [-8.148, 0.828, -11.523], [-4.054, 7.574, -11.393], [-8.281, -2.522, -11.128], [-2.44, 1.084, -10.82], [-2.035, 3.556, -9.072], [-6.389, -3.538, -8.998], [-0.072, -0.065, -8.952], [-6.273, 3.647, -8.945], [-8.335, -0.071, -8.966], [-4.212, 7.2, -8.871], [-4.118, 0.086, -8.782], [-6.399, 6.077, -8.096], [-2.127, 6.013, -8.039], [-8.326, 2.357, -8.037], [-6.214, -1.199, -8.023], [-8.301, -4.855, -7.998], [-2.12, -1.297, -7.963], [-4.222, 2.534, -7.974], [-8.341, -4.816, -5.5], [-2.085, 6.019, -5.5], [-6.256, -1.204, -5.5], [-8.341, 2.408, -5.5], [-2.085, -1.204, -5.5], [-4.17, 2.408, -5.5], [-6.256, 6.019, -5.5], [-6.256, -3.612, -4.666], [-8.341, 0.0, -4.666], [-4.17, 0.0, -4.666], [-6.256, 3.612, -4.666], [0.0, 0.0, -4.666], [-2.085, 3.612, -4.666], [-4.17, 7.223, -4.666], [-6.256, -3.612, -2.112], [-8.341, 0.0, -2.112], [-4.17, 0.0, -2.112], [-6.256, 3.612, -2.112], [0.0, 0.0, -2.112], [-2.085, 3.612, -2.112], [-4.17, 7.223, -2.112], [-8.341, -4.816, -1.277], [-2.085, 6.019, -1.277], [-6.256, -1.204, -1.277], [-8.341, 2.408, -1.277], [-2.085, -1.204, -1.277], [-4.17, 2.408, -1.277], [-6.256, 6.019, -1.277], [-8.341, -4.816, 1.277], [-2.085, 6.019, 1.277], [-6.256, -1.204, 1.277], [-8.341, 2.408, 1.277], [-2.085, -1.204, 1.277], [-4.17, 2.408, 1.277], [-6.256, 6.019, 1.277], [-6.256, -3.612, 2.112], [-8.341, 0.0, 2.112], [-4.17, 0.0, 2.112], [-6.256, 3.612, 2.112], [0.0, 0.0, 2.112], [-2.085, 3.612, 2.112], [-4.17, 7.223, 2.112], [-6.256, -3.612, 4.666], [-8.341, 0.0, 4.666], [-4.17, 0.0, 4.666], [-6.256, 3.612, 4.666], [0.0, 0.0, 4.666], [-2.085, 3.612, 4.666], [-4.17, 7.223, 4.666], [-8.341, -4.816, 5.5], [-2.085, 6.019, 5.5], [-6.256, -1.204, 5.5], [-8.341, 2.408, 5.5], [-2.085, -1.204, 5.5], [-4.17, 2.408, 5.5], [-6.256, 6.019, 5.5], [-8.457, -0.006, 7.371], [-6.195, 6.035, 8.031], [-2.148, 6.023, 8.039], [-3.867, 2.493, 8.128], [-2.061, -1.142, 8.129], [-8.269, 2.411, 8.123], [-6.33, -1.175, 8.094], [-8.322, -4.908, 8.161], [-5.991, 3.681, 8.845], [-4.094, 0.12, 8.967], [-6.237, -3.689, 8.889], [-4.186, 7.318, 8.937], [-1.758, 3.776, 9.266], [-2.102, 10.836, 9.285], [-7.564, 0.557, 10.419], [-6.086, 2.825, 11.26], [-5.075, -0.564, 11.258], [-5.822, -4.113, 11.348], [-3.971, 6.654, 11.402], [-0.995, 5.127, 11.476], [-1.895, 9.738, 11.598], [-1.75, 7.338, 11.818], [-1.497, 1.651, 12.272], [-3.748, 3.832, 12.632], [-2.766, -1.665, 12.61], [-7.431, -5.138, 12.588], [-8.048, 0.444, 13.107], [-5.515, 0.926, 13.102], [-6.82, 6.199, 13.328], [-7.763, 3.335, 13.526], [-6.72, -2.182, 13.33], [-0.481, 0.018, 13.666], [-1.566, 5.576, 13.862], [-4.22, 6.473, 13.815], [-3.056, 1.093, 14.035], [-1.126, 2.978, 14.142], [-2.266, 8.261, 14.284], [-5.077, 2.34, 15.274], [-4.065, -3.064, 15.238], [-5.679, 4.926, 15.302], [-2.108, -1.161, 15.398], [-3.104, 4.206, 15.471], [-4.713, -0.478, 15.195], [-6.99, -5.027, 15.528], [-8.007, 0.351, 15.847], [-9.865, 2.835, 16.0], [-8.845, -2.564, 16.055], [-2.021, 1.609, 16.8], [-3.165, 6.939, 16.789], [-7.276, 3.288, 16.728], [-6.23, -2.144, 16.676], [-4.671, 3.824, 17.536], [-3.656, -1.633, 17.465], [-5.386, 0.859, 17.914], [-6.545, 6.245, 17.892], [-3.168, 9.741, 17.98], [-2.067, 4.363, 18.139], [-8.96, 1.626, 18.225], [-7.833, -3.793, 18.183], [-9.431, 4.302, 18.156], [-8.336, -1.151, 18.26], [-4.519, 8.043, 19.518], [-3.469, 2.637, 19.569], [-4.026, 5.385, 19.59], [-2.965, -0.034, 19.486], [-1.943, 7.074, 19.719], [-0.926, 1.79, 19.636], [-5.868, -2.053, 19.817], [-6.979, 3.369, 19.876], [-6.677, -5.006, 20.262], [-7.702, 0.443, 20.25], [-0.921, 4.522, 20.981], [-2.192, 9.95, 20.742], [-6.119, 6.364, 21.049], [-5.07, 0.935, 21.022], [-3.595, 6.894, 21.763], [-2.514, 1.387, 21.697]]}, "structure_relaxed_in_r2scan": {"lattice_angstrom": [[-2.085, 10.835, 0.0], [-8.341, -7.223, 0.0], [-2.528, -5.752, 39.434]], "species": ["La", "La", "Rh", "Rh", "Rh", "Rh", "Rh", "Rh", "Rh", "Rh", "Rh", "Rh", "Rh", "Rh", "La", "La", "Rh", "Rh", "La", "La", "S", "Rh", "Cd", "Cd", "Cd", "S", "S", "S", "S", "S", "S", "Cd", "Cd", "Cd", "Cd", "La", "La", "S", "S", "S", "S", "S", "S", "S", "Cd", "Cd", "Cd", "Cd", "Cd", "Cd", "Cd", "S", "S", "S", "S", "S", "S", "S", "Cd", "Cd", "Cd", "Cd", "Cd", "Cd", "Cd", "S", "S", "S", "S", "S", "S", "S", "Cd", "Cd", "Cd", "Cd", "Cd", "Cd", "Cd", "S", "S", "S", "S", "S", "S", "S", "Cd", "Cd", "Cd", "Cd", "Cd", "Cd", "Cd", "S", "S", "S", "S", "S", "S", "S", "Cd", "Cd", "Cd", "Cd", "Cd", "Cd", "Cd", "Cd", "S", "S", "S", "S", "S", "S", "S", "Cd", "Cd", "Cd", "Cd", "Cd", "Cd", "La", "S", "S", "S", "S", "S", "S", "Rh", "S", "La", "La", "Rh", "S", "Rh", "Rh", "La", "La", "Rh", "Rh", "Rh", "Rh", "Rh", "Rh", "Rh", "Rh", "Rh", "Rh", "Rh", "Rh", "La", "La", "Rh", "Rh", "La", "La", "Rh", "Rh", "Rh", "Rh", "La", "La", "Rh", "Rh", "Rh", "Rh", "Rh", "Rh", "Rh", "Rh", "Rh", "Rh", "Rh", "Rh", "La", "La", "Rh", "Rh", "La", "La", "Rh", "Rh", "Rh", "Rh"], "cartesian_positions_angstrom": [[-1.001, 4.224, -17.29], [-2.029, 9.666, -17.239], [-6.975, 6.164, -17.102], [-5.771, 0.272, -17.037], [-4.091, 4.902, -17.058], [-4.63, 7.613, -16.991], [-3.73, 2.15, -17.02], [-3.143, -0.423, -17.017], [-4.762, -2.162, -16.028], [-7.828, 1.461, -15.811], [-7.374, -1.255, -15.695], [-8.244, 4.215, -15.734], [-5.694, 3.154, -15.556], [-6.857, -3.916, -15.581], [-1.174, 1.428, -14.935], [-1.84, 6.977, -14.924], [-3.145, 3.621, -14.884], [-2.414, -1.696, -14.858], [-5.411, 5.814, -14.728], [-4.988, 0.697, -14.332], [-8.707, -2.834, -14.37], [-1.871, 9.841, -14.275], [-7.557, 2.746, -13.487], [-6.374, -5.37, -13.383], [-5.35, -2.563, -13.518], [-3.398, 2.734, -12.705], [-1.721, -1.013, -12.781], [-1.891, 6.564, -12.056], [-6.21, 6.215, -11.949], [-8.343, -5.244, -11.856], [-6.086, -0.786, -11.857], [-5.716, 3.57, -11.596], [-9.657, 3.1, -11.472], [-8.042, 0.873, -11.437], [-4.118, 7.583, -11.41], [-8.333, -2.533, -11.274], [-2.42, 1.028, -10.829], [-2.039, 3.552, -9.08], [-6.382, -3.556, -9.026], [-0.074, -0.072, -8.925], [-6.251, 3.615, -8.973], [-8.335, -0.081, -8.924], [-4.221, 7.198, -8.86], [-4.124, 0.065, -8.766], [-6.402, 6.047, -8.148], [-2.128, 5.991, -8.073], [-8.312, 2.361, -8.065], [-6.216, -1.234, -8.058], [-8.305, -4.841, -8.033], [-2.111, -1.292, -7.972], [-4.2, 2.517, -7.993], [-8.341, -4.816, -5.5], [-2.085, 6.019, -5.5], [-6.256, -1.204, -5.5], [-8.341, 2.408, -5.5], [-2.085, -1.204, -5.5], [-4.17, 2.408, -5.5], [-6.256, 6.019, -5.5], [-6.256, -3.612, -4.666], [-8.341, 0.0, -4.666], [-4.17, 0.0, -4.666], [-6.256, 3.612, -4.666], [0.0, 0.0, -4.666], [-2.085, 3.612, -4.666], [-4.17, 7.223, -4.666], [-6.256, -3.612, -2.112], [-8.341, 0.0, -2.112], [-4.17, 0.0, -2.112], [-6.256, 3.612, -2.112], [0.0, 0.0, -2.112], [-2.085, 3.612, -2.112], [-4.17, 7.223, -2.112], [-8.341, -4.816, -1.277], [-2.085, 6.019, -1.277], [-6.256, -1.204, -1.277], [-8.341, 2.408, -1.277], [-2.085, -1.204, -1.277], [-4.17, 2.408, -1.277], [-6.256, 6.019, -1.277], [-8.341, -4.816, 1.277], [-2.085, 6.019, 1.277], [-6.256, -1.204, 1.277], [-8.341, 2.408, 1.277], [-2.085, -1.204, 1.277], [-4.17, 2.408, 1.277], [-6.256, 6.019, 1.277], [-6.256, -3.612, 2.112], [-8.341, 0.0, 2.112], [-4.17, 0.0, 2.112], [-6.256, 3.612, 2.112], [0.0, 0.0, 2.112], [-2.085, 3.612, 2.112], [-4.17, 7.223, 2.112], [-6.256, -3.612, 4.666], [-8.341, 0.0, 4.666], [-4.17, 0.0, 4.666], [-6.256, 3.612, 4.666], [0.0, 0.0, 4.666], [-2.085, 3.612, 4.666], [-4.17, 7.223, 4.666], [-8.341, -4.816, 5.5], [-2.085, 6.019, 5.5], [-6.256, -1.204, 5.5], [-8.341, 2.408, 5.5], [-2.085, -1.204, 5.5], [-4.17, 2.408, 5.5], [-6.256, 6.019, 5.5], [-8.522, -0.017, 7.487], [-6.205, 6.112, 8.014], [-2.225, 5.972, 8.002], [-3.908, 2.502, 8.117], [-2.057, -1.117, 8.109], [-8.275, 2.439, 8.087], [-6.323, -1.154, 8.077], [-8.3, -4.876, 8.141], [-6.02, 3.764, 8.837], [-4.099, 0.126, 8.979], [-6.243, -3.631, 8.965], [-4.171, 7.355, 8.985], [-1.768, 3.753, 9.288], [-2.083, 10.871, 9.287], [-7.452, 0.65, 10.446], [-6.098, 2.963, 11.219], [-5.042, -0.562, 11.286], [-5.774, -4.255, 11.373], [-3.937, 6.635, 11.421], [-0.968, 5.139, 11.449], [-1.892, 9.712, 11.558], [-1.755, 7.325, 11.783], [-1.441, 1.683, 12.343], [-3.71, 3.824, 12.619], [-2.699, -1.684, 12.602], [-7.449, -5.107, 12.608], [-8.026, 0.434, 13.073], [-5.55, 0.835, 13.217], [-6.822, 6.218, 13.357], [-7.8, 3.361, 13.512], [-6.686, -2.215, 13.327], [-0.47, 0.002, 13.668], [-1.484, 5.592, 13.842], [-4.21, 6.436, 13.824], [-3.076, 1.103, 13.995], [-1.151, 3.005, 14.197], [-2.132, 8.272, 14.241], [-5.063, 2.354, 15.309], [-4.041, -3.081, 15.306], [-5.679, 4.931, 15.347], [-2.048, -1.289, 15.382], [-3.1, 4.302, 15.456], [-4.638, -0.499, 15.289], [-6.963, -5.028, 15.594], [-7.896, 0.376, 15.841], [-9.866, 2.804, 16.055], [-8.824, -2.554, 16.085], [-2.094, 1.544, 16.745], [-3.098, 6.941, 16.775], [-7.292, 3.298, 16.743], [-6.213, -2.154, 16.693], [-4.672, 3.86, 17.531], [-3.641, -1.605, 17.476], [-5.422, 0.863, 17.982], [-6.537, 6.261, 17.947], [-3.194, 9.737, 18.044], [-2.081, 4.292, 18.149], [-9.002, 1.593, 18.25], [-7.867, -3.815, 18.191], [-9.495, 4.289, 18.19], [-8.371, -1.186, 18.284], [-4.502, 8.042, 19.566], [-3.506, 2.648, 19.578], [-4.023, 5.386, 19.581], [-2.964, -0.002, 19.504], [-1.951, 7.048, 19.76], [-0.959, 1.831, 19.64], [-5.89, -2.058, 19.799], [-6.984, 3.358, 19.806], [-6.72, -5.033, 20.284], [-7.738, 0.423, 20.286], [-0.939, 4.539, 21.054], [-2.199, 9.973, 20.792], [-6.184, 6.348, 21.05], [-5.113, 0.941, 21.061], [-3.63, 6.851, 21.754], [-2.549, 1.401, 21.658]]}}], "notes_on_the_results": {"notes": ["in cells 1 and 2 the two interfaces together are rich in the semiconductor's anions, as the search could choose among a face's endings and add atoms; a real contact with fewer to draw on could have another barrier", "at electron barriers under 0.18 eV the Fermi level is inside r²SCAN's own conduction band, whose electrons may hold the barrier up", "in all of its cells the two crystals have mixed, so the interface isn't abrupt: the barrier there is that of the mixed layer found, and not of the contact's own crystal and face, and the interface energy includes the heat of that reaction, as far as this thin cell and short search let it go", "the search could add or remove atoms at the chemical potentials given, as if from a reservoir, and the interface energy includes what that gained; had the two crystals been their only source, with pure elements left over, the same cells would give 0.31 J/m², or less if those elements reacted in turn", "the calculated gap is 0.2 to 0.4 eV narrower than the measured one"]}, "run_times": ["structure search with the learned potential PET-MAD, 2 runs (184 to 212 atoms): 1,504 to 1,595 s each on 16 vCPUs (AMD EPYC).", "r²SCAN relaxation in our DFT code (212 atoms): 944 s on 60 vCPUs (Intel Xeon).", "r²SCAN single point in our DFT code (212 atoms): 2,078 s on 60 vCPUs (AMD EPYC).", "r²SCAN relaxation in our DFT code (184 atoms): 574 s on 16 vCPUs (AMD EPYC).", "r²SCAN single point in our DFT code (184 atoms): 622 s on 60 vCPUs (AMD EPYC)."]}